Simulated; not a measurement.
{"compound": "Hf(C5H5)(NMe2)2Cl", "formula": "C9H17ClHfN2", "g_per_mol": 367.2, "ligands_with_charges_guessed_from_their_bond_lengths": {"C5H5": "c1cc[cH-]c1, bound by 5 C in the start", "NMe2": "C[N-]C, bound by 1 N in the start", "Cl": "[Cl-], bound by 1 Cl in the start"}, "crystal": "This packing is hypothetical. The start is the measured structure of Ti(C5H5)(NMe2)2Cl (at 100 K, Chapin et al., 2010, doi:10.1107/S0108270110023176; COD 2017723), with its Ti replaced by Hf. A real crystal of the compound, if there is one, may pack or join in another way, which would probably make it less volatile. As it's used here, it's in P2_1/c and is made of molecules, with 4 C9H17ClHfN2 in a primitive cell.", "method": "Plane-wave PAW DFT in VASP 6.6.1, at 520 eV, without spin–orbit coupling. rev-vdW-DF2 relaxed the crystal, with its cell and in its starting symmetry unless a mode at Γ proved clearly unstable, and the free molecule. r²SCAN-D4, r²SCAN+rVV10 and, in all but the dearest crystals, PBE0-D4 are single points on those structures. The compound is taken to stay this crystal and to evaporate whole: melting, other crystal forms, the loss of a ligand and decomposition weren't calculated, so a value doesn't show that it can be sublimed. Each molecule is in a cube that keeps it over 9 Å from its images, with a dipole correction. The crystal's k-mesh is 2×2×2 for its energies, in a primitive cell of 9.5×11.1×11.8 Å, and repeats over at least 10.5 Å for its relaxation. PBE0's exact exchange is cut off at 7 Å in both phases. No larger or smaller molecule was tried in the vapour. Its vibrations weren't calculated, so it has no vapour pressure, and the crystal's stability is untested.", "known_errors": ["In a check against measurements, rev-vdW-DF2 met our marks for enthalpies and temperatures, but missed our mark for changes between like compounds. They're mostly halides, carbonyls, cyclopentadienyls and β-diketonates, with no amide or alkoxide. Some vibrations, single points and gases' shapes were redone after its first scores.", "On 69 measured crystals the enthalpy's mean error was 13% in rev-vdW-DF2, 13% in r²SCAN-D4, 19% in r²SCAN+rVV10 and 11% in PBE0-D4, with biases of +8%, +3%, +17% and +3%. Part of that is the measurements', as two of one compound differ by 13% on average, in the 39 that have several. In rev-vdW-DF2 the change between 92 like pairs was off by 14 kJ/mol (81% of its mean size), with the right sign in 40 of the 53 changes of 10 kJ/mol or more.", "On 29, the kelvins at which a measured pressure is reached were off by 8%, 12%, 8% and 12%, in that order of methods, and the pressures by a mean 1.0, 1.6, 1.0 and 1.7 powers of ten. For the 16 metal-organics, hypothetical packings included, log10 of the calculated pressure over the measured one averaged +1.2, +1.9, +0.1 and +2.4, and 9 M(acac)3's entropies of sublimation were 12 to 20% too high, which r²SCAN+rVV10's high enthalpies offset.", "Hypothetical packings were off by 24% in 25 enthalpies and 15% in 6 temperatures, in rev-vdW-DF2. The worst temperature, ZrBr4's, was off by -44%.", "A second DFT program, our DFT code, repeated 44 early crystals' static energies on the same structures. It differed by a mean 1.5% in r²SCAN+rVV10, but was always lower in rev-vdW-DF2: by 4 to 7% for compounds with carbon, and by up to 18% for halides.", "In small crystals, 680 eV (six tested) or finer grids (five) moved the static energies by 0.6% at most. Another 3 Å on the least vacuum and the mesh's least repeat (eleven) moved them by up to 0.3%, or 2% in SbI3. A larger cell for the vibrations moved six crystals' entropies by up to 1.6%, and their lowest optical modes by up to 7%, but in 39 whose first cell had forces of over 0.04 eV/Å it moved the entropy by up to 6%, and in 17 of those a low mode by 10 to 58%. ", "For a random 30 early molecules of over 35 atoms, a longer search of the gas's shapes, from another seed, gained at most 0.6 kJ/mol (0.3% of the static energy). "], "spin": {"net_unpaired_electrons": "0", "about": "No other spin of the crystal's own molecule was calculated."}, "sublimation": [{"change": "Hf(C5H5)(NMe2)2Cl, crystal → Hf(C5H5)(NMe2)2Cl, gas", "static_energy_kJ_per_mol": {"rev-vdW-DF2": 96.9, "r²SCAN-D4": 83.5, "r²SCAN+rVV10": 98.6, "PBE0-D4": 82.5, "range": "16.1 kJ/mol, 18% of their mean size"}, "enthalpy_at_298_K_kJ_per_mol_guessed_as_2RT_less": {"rev-vdW-DF2": 91.9, "r²SCAN-D4": 78.5, "r²SCAN+rVV10": 93.6, "PBE0-D4": 77.6, "range": "16.0 kJ/mol, 19% of their mean size"}}], "parts_of_the_first_static_energy_kJ_per_mol": {"parting_the_rigid_molecules_in_rev-vdW-DF2": 102.5, "their_relaxing_in_the_gas_in_rev-vdW-DF2": -5.6, "the_D4_term_of_r²SCAN-D4": 49.7, "the_D4_term_of_PBE0-D4": 83.1}, "in_rev-vdW-DF2": {"mean_bonds_Å": {"relaxed_crystal": {"Hf–Cl": 2.437, "Hf–N": 2.021, "Hf–C": 2.498}, "gas": {"Hf–Cl": 2.397, "Hf–N": 2.025, "Hf–C": 2.509}}, "crystal": {"density_g_per_cm3": 2.028, "short_contacts_between_molecules_Å": {"Cl···H": 2.63, "H···H": 2.11, "C···H": 2.71}, "space_group": "P2_1/c", "hall_symbol": "-P 2ybc", "cell_Å_and_degrees": [9.494, 11.127, 13.115, 90.0, 119.774, 90.0], "fractional_sites": "Hf 0.7383 0.1643 0.0266; Cl 0.6927 0.0386 0.8608; N 0.8717 0.3004 0.0165; N 0.5317 0.2503 0.9916; C 0.8410 0.4288 0.0144; C 0.0343 0.2747 0.0374; C 0.4429 0.2856 0.0504; C 0.8085 0.1603 0.2362; C 0.9544 0.1430 0.2325; C 0.7093 0.0568 0.1863; C 0.9437 0.0304 0.1777; C 0.7919 0.9772 0.1497; C 0.4620 0.3045 0.8747; H 0.8335 0.4721 0.9358; H 0.9387 0.4738 0.0931; H 0.7261 0.4451 0.0136; H 0.0522 0.3117 0.9663; H 0.0568 0.1769 0.0411; H 0.1292 0.3146 0.1214; H 0.3110 0.2679 0.9950; H 0.4561 0.3833 0.0701; H 0.4863 0.2369 0.1334; H 0.7794 0.2385 0.2725; H 0.0548 0.2064 0.2634; H 0.5890 0.0422 0.1752; H 0.0352 0.9921 0.1600; H 0.7445 0.8925 0.1038; H 0.4529 0.4036 0.8779; H 0.3389 0.2691 0.8140; H 0.5375 0.2853 0.8339"}, "gas": {"Hf(C5H5)(NMe2)2Cl": {"search": "The learned potential OrbMol-v2 relaxed 24 shaken starts, with any groups turned, and no other isomer tried. DFT relaxed the shape that it has in the crystal's start, and the potential's lowest. They ended within 0.3 kJ/mol. One ring was then turned halfway to its next atom and it was relaxed again, which gained under 0.3 kJ/mol, if anything.", "ligand_atoms_at_bonding_distance": "Hf has 5 C and 1 Cl and 2 N", "dipole_D": 2.97, "structure_Å": "Hf -0.050 0.013 -0.072; Cl -1.492 0.419 -1.943; N 1.443 1.370 -0.306; N -0.971 0.698 1.587; C 2.224 1.301 -1.531; C 2.020 2.292 0.654; C -1.467 2.049 1.311; C -0.449 -2.311 0.898; C 0.829 -1.857 1.339; C -0.400 -2.462 -0.506; C 1.673 -1.747 0.202; C 0.908 -2.105 -0.942; C -1.350 0.265 2.915; H 3.270 0.977 -1.342; H 2.266 2.288 -2.035; H 1.773 0.596 -2.250; H 3.055 2.001 0.930; H 1.419 2.317 1.575; H 2.071 3.321 0.244; H -1.061 2.781 2.037; H -2.572 2.092 1.356; H -1.168 2.387 0.302; H -1.320 -2.482 1.527; H 1.114 -1.635 2.365; H -1.225 -2.755 -1.151; H 2.712 -1.424 0.204; H 1.256 -2.104 -1.973; H -2.452 0.244 3.035; H -0.954 0.954 3.688; H -0.965 -0.740 3.129"}}}, "run_times": ["r²SCAN single point on a molecule, to choose its spin, in VASP (30 atoms): 87 s on 16 vCPUs (AMD EPYC).", "rev-vdW-DF2 relaxation of a crystal and its cell in VASP (120 atoms): 964 s on 16 vCPUs (AMD EPYC).", "single points on a crystal, up to r²SCAN+rVV10, in VASP (120 atoms): 495 s on 16 vCPUs (AMD EPYC).", "single points on a crystal, up to PBE0, in VASP (120 atoms): 5,699 s on 16 vCPUs (AMD EPYC).", "rev-vdW-DF2 single point on a molecule in its crystal's shape, in VASP (30 atoms): 54 s on 16 vCPUs (AMD EPYC).", "a search of a molecule's shapes, with the learned potential OrbMol-v2 (30 atoms): 147 s on 8 vCPUs (AMD EPYC).", "rev-vdW-DF2 relaxation of a molecule in VASP, 3 runs (30 atoms): 595 to 1,737 s each on 16 vCPUs (AMD EPYC, Intel Xeon).", "single points on a molecule, up to r²SCAN+rVV10, in VASP (30 atoms): 205 s on 16 vCPUs (Intel Xeon).", "single points on a molecule, up to PBE0, in VASP (30 atoms): 131 s on 16 vCPUs (AMD EPYC)."]}